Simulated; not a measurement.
{"formula": "CaRhZn4", "space_group": "Pmma", "property": "electric field gradients and quadrupole couplings", "method": {"name": "r²SCAN", "program": "dft", "known_error": "In our tests on 74 crystals, 83 quadrupole couplings of various elements lay typically 10% from the measured ones, and within 25% four times in five, though small ones can be far off."}, "notes": ["The gradients are for atoms at rest. Vzz is the tensor's principal value of largest size. A coupling is the size of eQVzz/h, for the isotope's tabulated quadrupole moment Q (Stone, IAEA, INDC(NDS)-0833, 2021). A site's number counts its element's sites in the structure's order."], "caution": "Some of these results are doubtful; see the notes after them.", "structure": {"cell": {"a": 7.782, "b": 3.993, "c": 6.848}, "sites": [["Ca", "2e", 0.25, 0, 0.383], ["Rh", "2e", 0.25, 0, 0.7887], ["Zn", "2a", 0, 0, 0], ["Zn", "2f", 0.25, 0.5, 0.0345], ["Zn", "4j", 0.0578, 0.5, 0.6953]], "relaxed_in": "r²SCAN", "starting_structure": "a calculated one from the Alexandria database"}, "values": {"sites": {"Ca": {"Vzz_1e21_V_per_m2": 1.23, "asymmetry": 0.23, "isotope": "43Ca", "quadrupole_coupling_size_MHz": 1.21, "highest_NQR_line_MHz": 0.259}, "Rh": {"Vzz_1e21_V_per_m2": -5.74, "asymmetry": 0.54}, "Zn1": {"Vzz_1e21_V_per_m2": -11.8, "asymmetry": 0.04, "Vzz_axis": "towards a neighbouring Rh", "isotope": "67Zn", "quadrupole_coupling_size_MHz": 34.8, "highest_NQR_line_MHz": 10.4}, "Zn2": {"Vzz_1e21_V_per_m2": 5.91, "asymmetry": 0.12, "Vzz_axis": "along a", "isotope": "67Zn", "quadrupole_coupling_size_MHz": 17.4, "highest_NQR_line_MHz": 5.21}, "Zn3": {"Vzz_1e21_V_per_m2": 4.12, "asymmetry": 0.54, "Vzz_axis": "at 83° to its shortest bond (to Rh)", "isotope": "67Zn", "quadrupole_coupling_size_MHz": 12.1, "highest_NQR_line_MHz": 3.47}}}, "ground_state": {"method": "r²SCAN", "program": "dft", "energy_above_hull_meV_per_atom": 72, "magnetic_order": "none"}, "notes_on_the_results": {"notes": ["At Ca and Rh, a coarser mesh of k-points may change the gradient by up to a quarter, or by 0.04 × 10²¹ V/m² where it is small."]}, "run_times": {"this_property": ["r²SCAN single point with electric field gradients, 2 runs (12 atoms): 11 s (896 k-points) and 11 s (450 k-points) on 16 vCPUs (AMD EPYC)."]}}